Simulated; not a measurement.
{"formula": "Pt13Cu3", "space_group": "Amm2", "property": "orbital make-up of the electronic states", "method": {"name": "r²SCAN, with Löwdin's projections of the states", "program": "our DFT code", "known_error": "In our tests on 61 crystals, our DFT code and VASP agreed within 0.05 eV on a centre and 1 point on a share nine times in ten, but another choice of orbitals often changes a share by 10 to 60% of itself, and typically moves a centre by 0.1 eV, or by 0.3 for an early metal's d and 0.7 for a metal's p."}, "notes": ["Our DFT code projects the states on free atoms' orbitals, made orthogonal by Löwdin's method, and our own script averages over energy, so counts and shares are approximate.", "A shell's centre is the mean energy of the middle 80% of its filled states, over all its element's atoms, and its marks are the means around their 10% and 90% points. Its count includes its share of the bonds, so a formally empty shell has one too.", "Energies are from the Fermi level, and states are counted down to −12 eV. A shell may have gaps between its marks, so its centre is a mean and needn't be a level. Weight in a distant band can pull a mark far out, and the centre too.", "Densities of states are of both spins, and are converged to about 5%, except beside narrow peaks and in dips. Those at the Fermi level are averaged over about 0.1 eV, so beside a steep edge they take in its tail.", "The rest of the states lies in shells that aren't named, such as most elements' outer s, or in no orbital, as between the atoms. Most metals' empty p shells aren't projected on, so their neighbours' counts and shares take in part of that weight.", "These states are calculated without spin–orbit coupling, which would split Pt 5d."], "values": {"filled_shells": {"Pt 5d": {"electrons_per_atom": 9.0, "centre_eV": -3.38, "lower_mark_eV": -6.1, "upper_mark_eV": -0.6}, "Cu 3d": {"electrons_per_atom": 9.7, "centre_eV": -2.21, "lower_mark_eV": -4.0, "upper_mark_eV": -0.9}}, "states_at_the_fermi_level_per_eV_per_atom": 1.25, "mean_states_per_eV_per_atom_in_ranges_from_the_fermi_level": {"−1.5 to 0 eV": 1.4, "−0.3 to 0 eV": 1.42, "0 to 0.3 eV": 0.96, "0 to 1.5 eV": 0.48}, "shares_at_the_fermi_level_percent": {"Pt 5d": 88, "Cu 3d": 5, "the rest": 6}, "states_at_the_fermi_level_per_eV_per_atom_of_its_element": {"Pt 5d": 1.36, "Cu 3d": 0.36}}, "structure": {"cell": {"a": 7.777, "b": 7.777, "c": 7.766}, "sites": [["Pt", "2a", 0, 0, 0.0001], ["Pt", "2a", 0, 0, 0.4886], ["Pt", "2b", 0.5, 0, 0.0001], ["Pt", "4c", 0.2556, 0, 0.7394], ["Pt", "4d", 0, 0.2502, 0.7432], ["Pt", "4e", 0.5, 0.2445, 0.2473], ["Pt", "8f", 0.2532, 0.2497, 0.4938], ["Cu", "2b", 0.5, 0, 0.4913], ["Cu", "4c", 0.2517, 0, 0.2471]], "relaxed_in": "r²SCAN", "starting_structure": "a calculated one from the Alexandria database"}, "ground_state": {"method": "r²SCAN", "program": "our DFT code", "energy_above_hull_meV_per_atom": 34, "magnetic_order": "none"}, "notes_on_the_results": {"notes": ["Within 1.5 eV of the Fermi level the density of states, per eV and atom and averaged over about 0.1 eV, is highest (1.52) at the lower end of that range. Within 1.5 eV of the Fermi level it is lowest (0.26) at the upper end of that range."]}, "run_times": {"this_property": ["Our DFT code, r²SCAN single point with density of states (16 atoms, 245 k-points, 1,296-point k-mesh for the density of states): 2.5 min on 16 vCPUs (Intel Xeon)."]}}